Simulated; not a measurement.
{"formula": "Sr2Ag3Al4Si", "space_group": "P-4m2", "property": "electric field gradients and quadrupole couplings", "method": {"name": "r²SCAN", "program": "dft", "known_error": "In our tests on 74 crystals, 83 quadrupole couplings of various elements lay typically 10% from the measured ones, and within 25% four times in five, though small ones can be far off."}, "notes": ["The gradients are for atoms at rest. Vzz is the tensor's principal value of largest size. A coupling is the size of eQVzz/h, for the isotope's tabulated quadrupole moment Q (Stone, IAEA, INDC(NDS)-0833, 2021). A site's number counts its element's sites in the structure's order."], "caution": "Some of these results are doubtful; see the notes after them.", "structure": {"cell": {"a": 4.365, "c": 11.263}, "sites": [["Sr", "2g", 0, 0.5, 0.2478], ["Ag", "1a", 0, 0, 0], ["Ag", "2g", 0, 0.5, 0.6361], ["Al", "1c", 0.5, 0.5, 0.5], ["Al", "1d", 0, 0, 0.5], ["Al", "2g", 0, 0.5, 0.8695], ["Si", "1b", 0.5, 0.5, 0]], "relaxed_in": "r²SCAN", "starting_structure": "a calculated one from the Alexandria database"}, "values": {"sites": {"Sr": {"Vzz_1e21_V_per_m2": 2.93, "asymmetry": 0.83, "isotope": "87Sr", "quadrupole_coupling_size_MHz": 21.6, "highest_NQR_line_MHz": 3.39}, "Ag1": {"Vzz_1e21_V_per_m2": -6.34, "asymmetry": 0.0}, "Ag2": {"Vzz_1e21_V_per_m2": -2.88, "asymmetry": 0.4}, "Al1": {"Vzz_1e21_V_per_m2": -1.2, "asymmetry": 0.0, "Vzz_axis": "along c", "isotope": "27Al", "quadrupole_coupling_size_MHz": 4.26, "highest_NQR_line_MHz": 1.28}, "Al2": {"Vzz_1e21_V_per_m2": -0.8, "asymmetry": 0.0, "Vzz_axis": "along c", "isotope": "27Al", "quadrupole_coupling_size_MHz": 2.83, "highest_NQR_line_MHz": 0.85}, "Al3": {"Vzz_1e21_V_per_m2": 0.77, "asymmetry": 0.76, "Vzz_axis": "at right angles to c", "isotope": "27Al", "quadrupole_coupling_size_MHz": 2.74, "highest_NQR_line_MHz": 0.754}, "Si": {"Vzz_1e21_V_per_m2": -3.15, "asymmetry": 0.0}}}, "ground_state": {"method": "r²SCAN", "program": "dft", "energy_above_hull_meV_per_atom": 88, "magnetic_order": "none"}, "notes_on_the_results": {"notes": ["At Al2, a coarser mesh of k-points changes the gradient by 5%.", "By Löwdin's projections, Al1's p orbital along the axis of Vzz holds 0.90 electrons, and the two across it 0.74 each on average; Al2's p orbital along the axis of Vzz holds 0.87 electrons, and the two across it 0.74 each on average; Al3's p orbital along the axis of Vzz holds 0.67 electrons, and the two across it 0.82 each on average. These counts move charge from anions to cations, so they compare only between sites with like neighbours, and to about 0.03 electron. In our tests an imbalance of under 0.2 electron followed the gradient poorly.", "At Sr, Ag1, Ag2 and Si, a coarser mesh of k-points may change the gradient by up to a quarter, or by 0.04 × 10²¹ V/m² where it is small.", "Where the asymmetry is near 1, Vzz's sign and axis say little."]}, "run_times": {"this_property": ["r²SCAN single point with electric field gradients (10 atoms, 1,960 k-points): 16 s on 16 vCPUs (AMD EPYC).", "r²SCAN single point with electric field gradients (10 atoms, 864 k-points): 28 s on 4 vCPUs (AMD EPYC).", "r²SCAN single point (10 atoms, 384 k-points): 21 s on 4 vCPUs (AMD EPYC).", "Together these used 7.5 vCPU-minutes."]}}